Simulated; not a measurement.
{"formula": "Li2BaMg2Ge2", "space_group": "R-3m", "property": "Bader charges", "method": {"name": "r²SCAN, with Bader's analysis of the density", "program": "our DFT code", "known_error": "In our tests on over 100 crystals, our DFT code's and VASP's mean charges of an element differed by 0.01 e in the median, and by about 0.3 e at most, in perchlorates, where our DFT code's match a calculation with all the electrons."}, "notes": ["A Bader charge is not an oxidation state: in a salt it's usually smaller, and in an alloy it also counts how the atoms share the space.", "Our own script averages the atoms' charges, and gives any maximum of the density on a bond between two like atoms of a non-metal or metalloid to those atoms.", "Electrons between the atoms, as in an electride, count as an atom's unless the density has a maximum there."], "caution": "The crystal's structure or ground state is in some doubt; see the notes after the results.", "structure": {"cell": {"a": 4.592, "c": 26.227}, "sites": [["Li", "6c", 0, 0, 0.4303], ["Ba", "3a", 0, 0, 0], ["Mg", "6c", 0, 0, 0.1359], ["Ge", "6c", 0, 0, 0.2422]], "relaxed_in": "r²SCAN", "starting_structure": "a measured one from the Crystallography Open Database"}, "values": {"mean_charges_e": {"Li": 0.85, "Ba": 1.23, "Mg": 1.46, "Ge": -2.92}, "mean_basin_volumes_Å3": {"Li": 3.9, "Ba": 31.3, "Mg": 8.0, "Ge": 52.2}}, "ground_state": {"method": "r²SCAN", "program": "our DFT code", "energy_above_hull_meV_per_atom": 0, "magnetic_order": "none"}, "notes_on_the_results": {"notes": ["The remaining notes are on the crystal's structure and ground state.", "The ground state's bands, in r²SCAN, touch or overlap only slightly, and that functional can close a real gap."]}, "run_times": {"this_property": ["Our DFT code, r²SCAN single point with Bader charges (7 atoms, 578 k-points): 13 s on 4 vCPUs (AMD EPYC)."]}}